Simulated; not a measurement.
{"formula": "Cs8I3Br5", "space_group": "R-3m", "property": "refractive index and optical absorption", "method": {"name": "r²SCAN+rVV10 by independent particles, moved to HSE06's gap, without excitons, local fields, phonons or spin–orbit coupling", "program": "dft", "known_error": "In our tests on 54 crystals with direct gaps over 1.2 eV, it missed the refractive index measured below the gap by 3% on average, while Abbe numbers were about a quarter too high, and absorption near the edge was often only half the measured."}, "notes": ["If p, d or f levels of I form a band edge, spin–orbit coupling mixes them, which can shrink the spread between polarisations.", "The onsets rest on HSE06's gap, which is too narrow in such halides, and leave out excitons, which lower a real edge and so take back part of that error. In our tests on five, that gap lay from 1.5 eV under the measured edge of absorption to 0.3 above it.", "The remaining notes are on the crystal's structure and ground state.", "The gap of a halide in r²SCAN+rVV10 is typically 25 to 35% too narrow, by our tests.", "With spin–orbit coupling a gap in r²SCAN+rVV10 is usually too narrow, so it needn't be nearer the real one than the gap without."], "caution": "Some of these results are doubtful; see the notes after them.", "structure": {"cell": {"a": 10.455, "c": 25.61}, "sites": [["Cs", "6c", 0, 0, 0.2562], ["Cs", "18h", 0.1627, 0.8373, 0.5873], ["I", "9d", 0.5, 0, 0.5], ["Br", "3a", 0, 0, 0], ["Br", "3b", 0, 0, 0.5], ["Br", "9e", 0.5, 0, 0]], "relaxed_in": "r²SCAN+rVV10", "starting_structure": "a calculated one from the Alexandria database"}, "values": {"refractive_index_at_long_wavelengths": 1.66, "electronic_permittivity": 2.74, "refractive_index_at_589_nm": 1.68, "refractive_index_at_589_nm_by_polarisation": {"across c": 1.68, "along c": 1.69}, "birefringence_at_long_wavelengths": 0.002, "birefringence_at_589_nm": 0.002, "abbe_number": 32, "onset_of_direct_absorption_at_1_per_μm_eV": 5.13, "onset_above_band_gap_eV": 0.07, "onset_of_direct_absorption_at_10_per_μm_eV": 5.68, "direct_absorption_at_589_nm_per_μm": 0, "efficiency_of_an_ideal_solar_cell_0.5_μm_thick_by_direct_absorption_percent": 0.0}, "ground_state": {"method": "r²SCAN+rVV10", "program": "dft", "energy_above_hull_meV_per_atom": 47, "magnetic_order": "none"}, "notes_on_the_results": {"notes": ["Every transition is moved up by 0.59 eV, which makes the least direct gap 5.06 eV, as in HSE06. That is also its band gap.", "The transition across r²SCAN+rVV10's least direct gap, at Γ, is allowed: its Kane energy 2|p|²/m is 2.37 eV, as a mean over polarisations (3.6 across c and 0.00 along c). That is summed over the 2 transitions within about 0.03 eV of the lowest. Another strong transition lies only 0.13 eV higher, and isn't counted.", "Some polarisation reaches 1 per μm at 5.10 eV, and at 5.21 eV all of them do, a spread of 0.11 eV. By axis, it is first reached at 5.10 eV across c and 5.21 eV along c.", "Up to 12 eV, the mean ε₂, smoothed by 0.1 eV, has peaks of 3.1 at 7.3 eV and 4.0 at 8.8 eV.", "Spin–orbit coupling, which is left out, narrows the least direct gap by 0.30 eV, and may move the onsets by as much."]}, "run_times": {"this_property": ["HSE06 single point with band energies (16 atoms, 9 k-points, bands at 3 k-points): 21 s on 16 vCPUs (Intel Xeon).", "r²SCAN+rVV10 single point with independent-particle optics (16 atoms, 3×3×3 k-mesh, 209 bands, k·p interpolation between the k-points): 2.0 min on 4 vCPUs (Intel Xeon).", "r²SCAN+rVV10 single point with independent-particle optics (16 atoms, 3×3×3 k-mesh, 1 k-point for the optics, 57 empty bands): 72 s on 4 vCPUs (Intel Xeon).", "Together these used 18 vCPU-minutes."]}}